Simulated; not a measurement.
{"formula": "MgPdPt2O6", "space_group": "Cmmm", "property": "point defect", "of": {"defect": "Pd on Mg's site"}, "method": {"name": "HSE06 supercell at one k-point, with the atoms held where r²SCAN left them after a search in PBEsol, and corrected for its size", "program": "VASP 6.6.1, with our DFT code for the band gap and the permittivities, and pydefect 0.10.1 for the correction"}, "notes": ["Charges from +2 to −2 were calculated, in a supercell of 80 atoms whose images lie 9.5 Å apart. There, at one mean-value k-point, away from Γ, VASP relaxed 16 defect structures with PBEsol, and then, with r²SCAN, the best at each charge that the defect held. A relaxation stops, often at its first step in the second functional, once it is predicted to gain under 4 meV more in the first or 8 meV in the second, and that gain is counted. One that runs out of steps may have up to 50 meV left. The size correction (after Kumagai and Oba) uses a static permittivity of 11.5 to 13.6 by axis.", "Where Pd has a partly filled d or f shell, its levels are less sure, since its structures and spins come from semilocal functionals, and a hybrid too can misplace such a shell.", "Each charge's spin was chosen at a k-point that splits degenerate levels, and in PBEsol unless another came close there, so a higher one may be the true one. An electron that might trap itself beside it wasn't sought. Only the nearest neighbours are listed, so longer bonds may be left out."], "caution": "Some of these results are doubtful; see the notes after them.", "values": {"host_band_gap_eV": 2.17, "stable_charges": [1, 0, -1], "transition_levels": [{"charges": "+1/0", "above_valence_band_eV": 0.56, "below_conduction_band_eV": 1.61}, {"charges": "0/-1", "above_valence_band_eV": 2.02, "below_conduction_band_eV": 0.15}]}, "structure": {"cell": {"a": 7.079, "b": 9.92, "c": 3.17}, "sites": [["Mg", "2a", 0, 0, 0], ["Pd", "2b", 0.5, 0, 0], ["Pt", "4f", 0.25, 0.25, 0.5], ["O", "4j", 0, 0.1482, 0.5], ["O", "8p", 0.2125, 0.3723, 0]], "relaxed_in": "r²SCAN", "starting_structure": "a calculated one from the Open Quantum Materials Database"}, "ground_state": {"method": "r²SCAN", "program": "our DFT code", "energy_above_hull_meV_per_atom": 0, "magnetic_order": "none"}, "notes_on_the_results": {"notes": ["VASP then ran HSE06 on four of the defect's structures and on the perfect cell, with the atoms held. Those are the states that were stable in r²SCAN or might become so, with any other spin that lay lowest in PBEsol but that neither of the two could hold, and the hybrid hasn't tested any other charge. The valence-band top is the perfect cell's highest level, moved by r²SCAN's step from its k-point to the true top, and the gap of 2.2 eV is HSE06's by our DFT code. These values leave out spin–orbit coupling, which hardly changes the ground state's gap.", "As the Fermi level rises through the gap, the defect's charge goes from +1 to 0, then −1. (+1/0) lies 0.56 eV above the valence-band top and 1.61 eV below the conduction-band bottom. (0/−1) lies 2.02 eV above the valence-band top and 0.15 eV below the conduction-band bottom.", "Counting from the valence-band top, the study from r²SCAN's energies, in the same gap, has (+1/0) at 0.80 eV; (0/−1) at 1.81 eV.", "At a charge of 0, it has 8 O at 2.11 to 2.50 Å, where Mg had 8 O at 2.16 to 2.40 Å. At a charge of −1, with one unpaired electron and 78% of the atoms' spin on one Pd, it has 8 O at 2.20 to 2.47 Å, where Mg had 8 O at 2.16 to 2.40 Å. At a charge of +1, with one unpaired electron and 68% of the atoms' spin on one Pd, it has 8 O at 2.09 to 2.49 Å, where Mg had 8 O at 2.16 to 2.40 Å.", "In r²SCAN another spin lay about as low at a charge of 0. The hybrid may not have been run with that spin, so such a charge may be more stable than it seems here.", "The remaining notes are on the crystal's structure and ground state.", "In our tests on compounds of Rh, Ir, Pd, Pt or Au with oxygen or a halogen, so narrow a gap in r²SCAN was typically 45 to 65% narrower than HSE06's, which may itself be too wide."], "on_the_method": {"known_error": "This sort of defect wasn't checked systematically, but donors' levels deeper than 0.1 eV were 0.3 eV from measured ones on average, and anion vacancies' 0.5 eV."}}, "run_times": {"this_property": ["Our DFT code, r²SCAN single point (10 atoms, 105 k-points): 7 s on 4 vCPUs (AMD EPYC).", "Our DFT code, HSE06 single point with band energies (10 atoms, 150 k-points, bands at 5 k-points): 94 s on 16 vCPUs (AMD EPYC).", "Our DFT code, r²SCAN single point with band energies (10 atoms, 150 k-points, bands at 4 k-points): 8 s on 4 vCPUs (AMD EPYC).", "Our DFT code, r²SCAN DFPT Γ-point phonons, permittivity and Born charges with their ground state (10 atoms, 240 k-points, further k-points of its own for the field's response): 43 s on 16 vCPUs (AMD EPYC).", "pydefect, finite-size charge corrections, 19 runs: 2 to 4 s each on 4 vCPUs, summing to 44 s.", "Its runs, timed or not, include those on the perfect crystal, and the semilocal search for the defect's structures."]}}